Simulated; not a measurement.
{"formula": "LiAlAs2O7", "space_group": "C2", "property": "Raman spectrum", "method": {"name": "harmonic modes at Γ, from force constants, Born charges and Raman tensors by perturbation theory in r²SCAN, with Placzek's formula for a powder's areas at 532 nm and 300 K, off resonance", "program": "The DFT code, with our own scripts for the modes, their symmetries and their areas", "known_error": "In our tests on 40 insulators, half of 110 measured Raman lines were met within 1.4%, and nine in ten within 7%; the line of largest area was the one that is measured strongest in 8 of 10 crystals (whose spectra we took from memory), and no efficiency was set against a measured one."}, "notes": ["Strongest means of largest area. Widths aren't calculated, and a narrow line may stand taller.", "Only a few kinds of bond are examined in naming a mode's motion, so it may also stretch others.", "Stability away from Γ wasn't calculated.", "The remaining notes are on the crystal's structure and ground state.", "The gap in r²SCAN is typically 20 to 30% too narrow, by our tests."], "values": {"lines_allowed_by_symmetry": 30, "strongest_line_cm-1": 886, "strongest_line_percent_of_area": 18, "strongest_line_efficiency_1e-9_per_cm_per_sr": 66, "total_efficiency_1e-9_per_cm_per_sr": 370, "lines": [{"frequency_cm-1": 80, "symmetry": "B", "area_percent_of_strongest": 14, "kinetic_energy_and_motion": "O 53%, Li 41%"}, {"frequency_cm-1": 138, "symmetry": "A", "area_percent_of_strongest": 3, "kinetic_energy_and_motion": "O 83%, As 16%"}, {"frequency_cm-1": 159, "symmetry": "B", "area_percent_of_strongest": 7, "kinetic_energy_and_motion": "O 44%, As 39%, Li 15%"}, {"frequency_cm-1": 215, "symmetry": "B", "area_percent_of_strongest": 6, "kinetic_energy_and_motion": "O 71%, Li 22%"}, {"frequency_cm-1": 217, "symmetry": "A", "area_percent_of_strongest": 11, "kinetic_energy_and_motion": "O 57%, As 42%"}, {"frequency_cm-1": 247, "symmetry": "B", "area_percent_of_strongest": 10, "kinetic_energy_and_motion": "O 61%, As 30%"}, {"frequency_cm-1": 253, "symmetry": "A", "area_percent_of_strongest": 18, "kinetic_energy_and_motion": "O 46%, As 44%"}, {"frequency_cm-1": 267, "symmetry": "B", "area_percent_of_strongest": 13, "kinetic_energy_and_motion": "O 65%"}, {"frequency_cm-1": 292, "symmetry": "B", "area_percent_of_strongest": 4, "kinetic_energy_and_motion": "O 53%, Li 32%"}, {"frequency_cm-1": 314, "symmetry": "B", "area_percent_of_strongest": 4, "kinetic_energy_and_motion": "O 57%, Al 26%"}, {"frequency_cm-1": 330, "symmetry": "A", "area_percent_of_strongest": 12, "kinetic_energy_and_motion": "O 69%, As 25%"}, {"frequency_cm-1": 355, "symmetry": "B", "area_percent_of_strongest": 3, "kinetic_energy_and_motion": "O 57%, Al 36%"}, {"frequency_cm-1": 362, "symmetry": "A", "area_percent_of_strongest": 12, "kinetic_energy_and_motion": "O 71%"}, {"frequency_cm-1": 383, "symmetry": "A", "area_percent_of_strongest": 19, "kinetic_energy_and_motion": "O 68%, As 27%"}, {"frequency_cm-1": 414, "symmetry": "B", "area_percent_of_strongest": 14, "kinetic_energy_and_motion": "Li 47%, O 30%, Al 15%"}, {"frequency_cm-1": 417, "symmetry": "A", "area_percent_of_strongest": 53, "kinetic_energy_and_motion": "O 66%, Al 26%"}, {"frequency_cm-1": 439, "symmetry": "A", "area_percent_of_strongest": 4, "kinetic_energy_and_motion": "Li 65%, O 29%"}, {"frequency_cm-1": 457, "symmetry": "B", "area_percent_of_strongest": 5, "kinetic_energy_and_motion": "O 89%"}, {"frequency_cm-1": 483, "symmetry": "B", "area_percent_of_strongest": 1, "kinetic_energy_and_motion": "Al 69%, As 16%"}, {"frequency_cm-1": 489, "symmetry": "A", "area_percent_of_strongest": 15, "kinetic_energy_and_motion": "O 66%, Al 23%"}, {"frequency_cm-1": 518, "symmetry": "A", "area_percent_of_strongest": 14, "kinetic_energy_and_motion": "O 72%, Al 23%"}, {"frequency_cm-1": 519, "symmetry": "B", "area_percent_of_strongest": 5, "kinetic_energy_and_motion": "O 78%"}, {"frequency_cm-1": 566, "symmetry": "A", "area_percent_of_strongest": 54, "kinetic_energy_and_motion": "O 74%, As 24%"}, {"frequency_cm-1": 791, "symmetry": "B", "area_percent_of_strongest": 14, "kinetic_energy_and_motion": "O 91%; stretches As–O"}, {"frequency_cm-1": 836, "symmetry": "A", "area_percent_of_strongest": 40, "kinetic_energy_and_motion": "O 83%, As 16%; stretches As–O"}, {"frequency_cm-1": 847, "symmetry": "B", "area_percent_of_strongest": 12, "kinetic_energy_and_motion": "O 79%, As 21%; stretches As–O"}, {"frequency_cm-1": 878, "symmetry": "B", "area_percent_of_strongest": 15, "kinetic_energy_and_motion": "O 93%; stretches As–O"}, {"frequency_cm-1": 886, "symmetry": "A", "area_percent_of_strongest": 100, "kinetic_energy_and_motion": "O 87%; stretches As–O"}, {"frequency_cm-1": 955, "symmetry": "B", "area_percent_of_strongest": 22, "kinetic_energy_and_motion": "O 90%; stretches As–O"}, {"frequency_cm-1": 972, "symmetry": "A", "area_percent_of_strongest": 49, "kinetic_energy_and_motion": "O 92%; stretches As–O"}], "optical_modes_by_where_symmetry_allows_them": {"Raman and infrared": "14A + 16B"}, "mean_electronic_permittivity": 3.08}, "structure": {"cell": {"a": 6.595, "b": 8.008, "c": 4.642, "beta": 104.28}, "sites": [["Li", "2a", 0, 0, 0], ["Al", "2a", 0, 0.3749, 0], ["As", "4c", 0.2142, 0.7175, 0.406], ["O", "2b", 0, 0.8115, 0.5], ["O", "4c", 0.1056, 0.1972, 0.2706], ["O", "4c", 0.1487, 0.5302, 0.2641], ["O", "4c", 0.2459, 0.3583, 0.8418]], "relaxed_in": "r²SCAN", "starting_structure": "a calculated one from the Materials Project"}, "ground_state": {"method": "r²SCAN", "program": "dft", "energy_above_hull_meV_per_atom": 0, "magnetic_order": "none"}, "notes_on_the_results": {"notes": ["In the vibration at 886 cm⁻¹, with the largest move of an atom taken as 0.1 Å, the first-order changes of length include −0.02 to +0.12 Å for As–O (1.65 to 1.75 Å long, and changing most at 1.68), −0.06 to +0.01 Å for Al–O (1.85 to 1.94 Å long, and changing most at 1.91) and −0.06 to +0.01 Å for Li–O (2.01 to 2.03 Å long, and changing most at 2.03).", "For the three strongest lines, the sites with at least 15% of the kinetic energy are: O2 (84%) in the A line at 886 cm⁻¹; O1 (47%), As (24%) and O4 (20%) in the A line at 566 cm⁻¹; O3 (38%) and Al (26%) in the A line at 417 cm⁻¹. An element's sites are numbered in the structure's order.", "Polar modes are given at their transverse frequencies, with only the Raman area that is scattered within about 15 cm⁻¹ of those. Their longitudinal and oblique waves scatter at other frequencies, up to 1042 cm⁻¹, and are left out of the lines, the total and the shares."]}, "run_times": {"this_property": ["r²SCAN DFPT Γ-point phonons, permittivity and Born charges with their ground state (11 atoms, 80 k-points, further k-points of its own for the field's response): 16 s on 16 vCPUs (AMD EPYC).", "r²SCAN DFPT Raman tensors and χ⁽²⁾ with their ground state (11 atoms, 36 k-points, 5×5×5 k-mesh for the density and further k-points of its own for the field's response): 22 s on 16 vCPUs (AMD EPYC).", "Together these used 10 vCPU-minutes."]}}